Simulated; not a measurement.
{"material": "amorphous SiO₂/largely crystalline HfO₂ with an oxide layer of 50% Mg and 50% Sc", "family": "dipole layers between amorphous silica and largely crystalline hafnia", "design": {"dopant": "Sc", "codopant": "Mg", "share": 50}, "added_cations_1e14_per_cm2": {"Mg": 3.63, "Sc": 3.63}, "method": "Learned potentials made this structure. NEP89 quenched the two films, and PET-MAD relaxed them, and then, with every mass set to 25 u, melted the middle of the stack at 5000 K, held it at 3200 K for 4.5 ps, cooled it to 1400 K in 9 ps and then to 100 K, and relaxed it. r²SCAN at 500 eV (PAW, Γ point, dipole correction) then relaxed it for up to 12 steps, towards 0.12 eV/Å. Atoms tagged 0 stayed where the potentials put them, and those tagged 2 moved as one body. The undoped stacks' and crystalline oxides' values were calculated beforehand in the DFT code, with the same PAW files. A threshold shift is the vacuum step of a blank, which is the same stack with a layer of HfO₂, less this stack's.", "check_against_measurements": "This method missed its check: for six elements, differences between mean shifts were 0.32 V off, where 0.25 was allowed and predicting no change gives 0.44. That supports a large change's direction, and not its size. The other quantities are unchecked. Measured with Sc alone, in other stacks: −0.05 V for a whole film of its oxide, with fixed charge taken out (Adachi et al., ECS Transactions 11(4), 157, 2007).", "limits": "There is no silicon channel, gate metal or fixed charge, and the layer was put at the interface by hand. The potentials have no explicit long-range electrostatics. PET-MAD's energies favour large dipoles more than r²SCAN's do, so it probably exaggerates differences between layers. The slab's free faces can set its gap. The melt's height is fixed by an assumed volume for each oxide, which the added thickness mostly repeats.", "note": "This is one small glass. Its step scatters from glass to glass by 0.6 to 1.2 V, depending on the layer, so only the mean of many is a prediction. A state's shares are as the DFT code divides it among the atoms, and another division would give other shares.", "zero_of_the_shifts": "The blank only adds HfO₂ to HfO₂, which should shift nothing, yet its vacuum step lies 0.26 ± 0.05 V from that of the stack with no layer, for an unknown cause. So the zero of these shifts is unsure by about that much, and those from the blank were mostly more negative than the measured ones.", "threshold_shift_of_all_cells_V": {"mean": -0.277, "standard_error": 0.072, "cells": 128, "mean_from_the_stack_with_no_layer": -0.012}, "r2SCAN": {"vacuum_step_hafnia_less_silica_eV": -0.519, "slab_gap_eV": 4.312, "highest_filled_state_shares": {"Si": 0.0, "O": 0.95, "Hf": 0.05, "Mg": 0.0, "Sc": 0.0}, "lowest_empty_state_shares": {"Si": 0.03, "O": 0.38, "Hf": 0.29, "Mg": 0.01, "Sc": 0.29}, "threshold_shift_V": -1.314, "largest_force_left_eV_per_angstrom": 0.087, "dopants": {"Mg": {"effective_coordination_number": 4.74, "oxygen_bond_angstrom": 2.039, "share_of_its_oxygens_on_Si": 0.7, "share_of_its_oxygens_on_Hf": 0.6}, "Sc": {"effective_coordination_number": 4.33, "oxygen_bond_angstrom": 2.052, "share_of_its_oxygens_on_Si": 0.46, "share_of_its_oxygens_on_Hf": 0.46}}, "Si_O_Si_bridges": 39, "oxygens_on_one_Si": 18, "O_O_bonds": 0}, "structure_from_the_learned_potentials": {"cell_angstrom": [10.5, 10.5, 29.0], "elements": "Si O O O O Si O Si O O O O O O O O Si O O O O Si Si O Si Si Si Si O O O O O O O O O Si O O O Si Si O O O Si O Si Si Si Si O O Si O O O O O O O Si Si O O Si Si O Si O O Hf O O O Hf O O Hf O Hf Hf Hf O O O Hf Hf Hf O O O O O O O O O O O Hf O Hf Hf O O O Hf Hf O Hf O Hf O O O O O Hf Hf O O O O O Hf O O O O Hf Hf O Hf O O O O O O O Hf Hf O O Mg Sc O Mg O O Sc O O Mg Sc O Sc Mg O O", "tags": "111110011001101000000000011101110111111111001001100110110110101100000001212111111121211212121212122122221121111111212222212221112212211122221222111111111111111111", "positions_angstrom": [[1.761, 9.57, 11.62], [5.652, 2.846, 10.042], [7.162, 0.742, 14.848], [9.137, 7.385, 12.865], [4.505, 0.462, 10.585], [8.188, 0.898, 7.058], [1.486, 5.811, 5.409], [5.757, 1.496, 10.957], [2.345, 8.089, 11.28], [5.612, 6.841, 7.405], [10.018, 4.666, 8.668], [8.18, 3.497, 10.295], [9.946, 1.963, 14.734], [2.063, 1.444, 8.029], [8.926, 8.974, 10.474], [3.98, 1.221, 6.08], [5.26, 0.381, 6.651], [0.76, 6.857, 7.724], [5.217, 0.581, 8.251], [10.128, 4.132, 6.162], [8.543, 2.496, 7.384], [6.962, 6.324, 8.204], [1.515, 7.2, 6.318], [6.756, 0.891, 6.246], [4.861, 9.972, 9.36], [2.262, 6.422, 11.337], [8.828, 2.009, 10.561], [5.875, 10.313, 15.216], [9.312, 0.175, 6.084], [3.818, 3.37, 12.718], [6.12, 4.578, 11.842], [3.757, 5.82, 11.634], [3.102, 7.544, 6.532], [0.253, 9.356, 12.331], [5.73, 1.534, 12.537], [2.483, 10.38, 12.825], [6.251, 9.294, 9.93], [10.236, 2.71, 13.31], [1.64, 10.438, 10.241], [10.118, 1.514, 9.639], [6.501, 5.421, 9.466], [6.406, 3.362, 17.282], [1.259, 4.335, 6.122], [4.125, 8.691, 8.666], [1.692, 5.832, 9.921], [7.865, 5.227, 7.338], [2.407, 1.551, 6.399], [8.135, 9.602, 12.902], [4.946, 5.38, 15.555], [0.943, 5.465, 8.545], [9.067, 4.085, 7.417], [7.752, 9.145, 9.357], [8.2, 0.63, 17.947], [0.387, 9.993, 7.948], [9.21, 8.799, 12.047], [8.762, 2.727, 19.907], [1.448, 0.438, 5.703], [7.438, 1.085, 10.706], [1.249, 5.974, 12.473], [7.754, 7.709, 8.637], [9.249, 1.939, 12.174], [8.077, 10.421, 8.403], [6.638, 4.111, 10.391], [4.631, 4.749, 12.508], [0.643, 8.482, 5.765], [5.111, 9.277, 6.326], [0.287, 9.986, 6.325], [4.492, 8.036, 7.21], [2.027, 2.975, 5.665], [0.948, 0.635, 8.949], [1.867, 4.512, 7.625], [1.26, 2.432, 12.932], [8.456, 9.796, 22.053], [3.11, 1.012, 17.886], [4.576, 9.789, 23.539], [7.717, 2.946, 16.374], [8.816, 1.001, 16.066], [6.066, 9.821, 16.784], [3.255, 9.786, 19.896], [3.074, 1.754, 13.553], [8.578, 6.396, 15.42], [4.505, 8.086, 19.471], [0.622, 1.034, 23.15], [2.087, 9.673, 17.859], [7.341, 1.047, 21.769], [8.669, 6.32, 19.837], [9.281, 9.588, 15.395], [5.873, 1.042, 23.163], [7.68, 6.278, 17.543], [3.213, 6.28, 22.058], [0.578, 4.657, 15.736], [1.767, 9.782, 23.577], [6.21, 7.566, 18.516], [4.576, 6.283, 23.54], [8.738, 8.04, 17.915], [1.768, 6.279, 23.577], [5.586, 2.105, 17.96], [7.021, 6.295, 23.591], [1.771, 2.78, 23.576], [3.45, 6.352, 19.879], [4.626, 4.539, 21.575], [0.624, 8.032, 23.154], [4.622, 1.037, 21.578], [0.623, 4.532, 23.153], [1.24, 3.097, 16.766], [5.71, 9.958, 19.581], [4.579, 2.791, 23.532], [3.695, 8.459, 17.67], [9.704, 0.986, 19.3], [10.213, 7.816, 19.338], [1.712, 10.054, 15.988], [4.403, 1.096, 19.417], [0.799, 3.336, 18.968], [9.662, 4.516, 19.44], [9.869, 1.046, 21.566], [0.509, 9.872, 19.162], [9.873, 8.04, 21.57], [4.626, 8.031, 21.581], [9.826, 9.795, 23.524], [5.872, 4.542, 23.165], [8.459, 6.295, 22.058], [6.685, 4.612, 18.23], [7.344, 8.043, 21.773], [7.022, 2.793, 23.585], [7.018, 9.793, 23.582], [5.958, 8.799, 14.587], [2.399, 4.611, 19.448], [1.1, 7.757, 17.825], [2.095, 1.032, 21.762], [9.827, 6.29, 23.532], [3.396, 2.842, 19.954], [8.457, 2.796, 22.054], [3.212, 9.783, 22.06], [2.563, 2.427, 15.408], [7.241, 9.419, 18.465], [0.734, 5.902, 19.594], [9.87, 4.544, 21.569], [2.099, 8.03, 21.768], [7.343, 4.548, 21.774], [2.095, 4.531, 21.763], [2.542, 4.521, 17.492], [9.829, 2.792, 23.526], [5.874, 8.039, 23.167], [3.211, 2.783, 22.055], [10.412, 1.598, 17.347], [0.956, 7.373, 14.934], [4.152, 1.93, 16.465], [0.665, 9.276, 14.648], [5.172, 3.851, 16.184], [7.526, 0.913, 12.92], [8.617, 9.773, 19.97], [4.533, 0.694, 14.978], [1.734, 6.336, 16.479], [5.046, 5.314, 13.962], [9.574, 4.165, 13.571], [9.012, 4.374, 15.618], [7.981, 8.135, 14.527], [9.218, 4.96, 17.563], [10.401, 6.026, 13.811], [4.972, 7.97, 16.281], [3.666, 6.322, 15.886], [6.135, 6.334, 16.143]]}, "structure_after_r2SCAN": {"cell_angstrom": [10.5, 10.5, 29.0], "elements": "Si O O O O Si O Si O O O O O O O O Si O O O O Si Si O Si Si Si Si O O O O O O O O O Si O O O Si Si O O O Si O Si Si Si Si O O Si O O O O O O O Si Si O O Si Si O Si O O Hf O O O Hf O O Hf O Hf Hf Hf O O O Hf Hf Hf O O O O O O O O O O O Hf O Hf Hf O O O Hf Hf O Hf O Hf O O O O O Hf Hf O O O O O Hf O O O O Hf Hf O Hf O O O O O O O Hf Hf O O Mg Sc O Mg O O Sc O O Mg Sc O Sc Mg O O", "tags": "111110011001101000000000011101110111111111001001100110110110101100000001212111111121211212121212122122221121111111212222212221112212211122221222111111111111111111", "positions_angstrom": [[1.79, 9.627, 11.626], [5.638, 2.879, 10.045], [7.187, 0.945, 14.819], [9.142, 7.49, 12.859], [4.511, 0.475, 10.574], [8.188, 0.898, 7.058], [1.486, 5.811, 5.409], [5.753, 1.523, 10.95], [2.374, 8.151, 11.265], [5.612, 6.841, 7.405], [10.018, 4.666, 8.668], [8.172, 3.532, 10.249], [9.982, 2.135, 14.712], [2.063, 1.444, 8.029], [8.939, 8.996, 10.451], [3.98, 1.221, 6.08], [5.26, 0.381, 6.651], [0.76, 6.857, 7.724], [5.217, 0.581, 8.251], [10.128, 4.132, 6.162], [8.543, 2.496, 7.384], [6.962, 6.324, 8.204], [1.515, 7.2, 6.318], [6.756, 0.891, 6.246], [4.861, 9.972, 9.36], [2.286, 6.483, 11.32], [8.835, 2.057, 10.549], [5.894, 10.53, 15.193], [9.312, 0.175, 6.084], [3.861, 3.486, 12.762], [6.148, 4.627, 11.845], [3.789, 5.884, 11.571], [3.102, 7.544, 6.532], [0.27, 9.43, 12.292], [5.712, 1.574, 12.524], [2.473, 10.459, 12.841], [6.255, 9.303, 9.926], [10.257, 2.86, 13.28], [1.669, 10.469, 10.229], [10.12, 1.528, 9.625], [6.482, 5.436, 9.458], [6.42, 3.592, 17.241], [1.259, 4.335, 6.122], [4.125, 8.691, 8.666], [1.685, 5.862, 9.918], [7.865, 5.227, 7.338], [2.407, 1.551, 6.399], [8.169, 9.73, 12.859], [4.966, 5.618, 15.514], [0.943, 5.465, 8.545], [9.067, 4.085, 7.417], [7.753, 9.146, 9.354], [8.214, 0.869, 17.907], [0.387, 9.993, 7.948], [9.228, 8.884, 12.028], [8.779, 2.994, 19.87], [1.448, 0.438, 5.703], [7.446, 1.134, 10.707], [1.299, 6.053, 12.48], [7.754, 7.709, 8.637], [9.266, 2.063, 12.155], [8.077, 10.421, 8.403], [6.632, 4.136, 10.391], [4.66, 4.86, 12.503], [0.643, 8.482, 5.765], [5.111, 9.277, 6.326], [0.287, 9.986, 6.325], [4.492, 8.036, 7.21], [2.027, 2.975, 5.665], [0.948, 0.635, 8.949], [1.867, 4.512, 7.625], [1.275, 2.544, 12.89], [8.47, 10.075, 22.017], [3.075, 1.31, 17.86], [4.59, 10.068, 23.503], [7.723, 3.157, 16.337], [8.842, 1.194, 16.035], [6.092, 10.048, 16.756], [3.251, 10.061, 19.851], [3.077, 1.885, 13.569], [8.602, 6.601, 15.392], [4.507, 8.36, 19.435], [0.636, 1.313, 23.114], [2.088, 9.942, 17.824], [7.355, 1.326, 21.734], [8.677, 6.587, 19.796], [9.309, 9.791, 15.345], [5.887, 1.321, 23.127], [7.692, 6.521, 17.529], [3.227, 6.559, 22.023], [0.588, 4.877, 15.717], [1.781, 10.061, 23.541], [6.208, 7.816, 18.491], [4.59, 6.562, 23.505], [8.74, 8.298, 17.871], [1.782, 6.558, 23.542], [5.59, 2.345, 17.925], [7.035, 6.574, 23.555], [1.785, 3.06, 23.541], [3.458, 6.628, 19.838], [4.64, 4.818, 21.54], [0.638, 8.311, 23.118], [4.636, 1.316, 21.542], [0.637, 4.811, 23.117], [1.271, 3.328, 16.763], [5.705, 10.227, 19.542], [4.593, 3.07, 23.496], [3.695, 8.725, 17.631], [9.704, 1.253, 19.267], [10.216, 8.094, 19.294], [1.732, 10.305, 15.938], [4.39, 1.367, 19.388], [0.819, 3.606, 18.939], [9.687, 4.782, 19.411], [9.883, 1.325, 21.53], [0.514, 10.134, 19.129], [9.887, 8.32, 21.534], [4.64, 8.31, 21.545], [9.84, 10.074, 23.488], [5.886, 4.821, 23.129], [8.473, 6.574, 22.023], [6.698, 4.844, 18.186], [7.358, 8.322, 21.737], [7.036, 3.072, 23.549], [7.032, 10.072, 23.546], [5.975, 9.024, 14.556], [2.422, 4.884, 19.42], [1.103, 8.029, 17.781], [2.109, 1.311, 21.726], [9.841, 6.569, 23.496], [3.405, 3.111, 19.921], [8.471, 3.075, 22.018], [3.226, 10.062, 22.024], [2.571, 2.651, 15.372], [7.244, 9.671, 18.454], [0.75, 6.176, 19.55], [9.884, 4.823, 21.534], [2.113, 8.31, 21.733], [7.357, 4.828, 21.739], [2.109, 4.81, 21.728], [2.568, 4.769, 17.463], [9.843, 3.071, 23.49], [5.888, 8.318, 23.132], [3.225, 3.062, 22.019], [10.429, 1.837, 17.326], [0.984, 7.575, 14.895], [4.162, 2.182, 16.439], [0.706, 9.482, 14.608], [5.188, 4.093, 16.148], [7.538, 1.03, 12.9], [8.627, 10.035, 19.938], [4.541, 0.905, 14.98], [1.747, 6.574, 16.467], [5.053, 5.525, 13.917], [9.614, 4.321, 13.532], [9.014, 4.579, 15.606], [7.993, 8.32, 14.513], [9.22, 5.202, 17.535], [10.442, 6.181, 13.818], [4.975, 8.203, 16.256], [3.686, 6.557, 15.849], [6.155, 6.577, 16.1]]}, "run_times": ["melt and quench of 2 cells with the learned potential PET-MAD, 64 runs (162 atoms): 2,001 to 4,975 s each on 4 vCPUs (AMD EPYC, Intel Xeon).", "r²SCAN relaxation, 128 runs (162 atoms): 108 to 693 s each on 16 vCPUs (AMD EPYC, Intel Xeon).", "HSE06 single point, 4 runs (162 atoms): 415 to 692 s each on 16 vCPUs (AMD EPYC)."]}